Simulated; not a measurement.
{"title": "Diffusion of Sb through Ag, by vacancies", "series": ["Guests in Ag, on the host's site", "Sb in elemental metals, on the host's site"], "method": "Plane-wave PAW DFT in our DFT code, in a neutral periodic cell of the ideal crystal, of fixed size, at 0 K, with no zero-point energy or spin–orbit coupling. The learned potential PET-MAD-S 1.6 proposed starting structures, and gives none of the values. r²SCAN relaxed them with quicker settings: a 2×2×2 k-mesh, a smearing of 0.2 eV, coarser grids, larger cores for a host's late metals, and plane waves that fade out around 390 eV. r²SCAN's energies are single points at those structures, on a 6×6×6 mesh (interpolated from a coarser one) with that cutoff at 450 eV and a search for lower electronic and magnetic states, and are extrapolated from a smearing of 0.1 eV to none. PBEsol, RPBE and optB86b-vdW gave single points on the coarse mesh, with spin only where r²SCAN has moments and with those structures stretched to each one's own lattice, and take r²SCAN's correction for the mesh.", "search": "The potential found 3 forms and tried 17 paths between them. r²SCAN then made 4 relaxations, screened the saddles that could matter by single points, and made 4 climbing-image elastic bands, from bent starts. No saddle's vibrations were calculated. The search allows one vacancy, within 5.3 Å of the guest, and at most one host atom on a wrong site, so it leaves out clusters of vacancies. This is diffusion through the perfect lattice, while in a real film grain boundaries are often much faster.", "definitions": "The migration barrier is the highest saddle of the lowest path found on which the guest can travel without end, over the defect's lowest form. The pair has to travel as a whole, so the vacancy must also get round the guest, or leave it and come back. A binding energy is positive where the two attract. The activation energies are the highest saddle over the lone guest on its site, with and without the cost of making the vacancy, and hold at low temperature while few guests are paired. But where a vacancy costs less than the binding energy, most guests on these sites are paired in equilibrium, so the one with equilibrium vacancies counts from the pair, and equals the migration barrier. Clusters aren't allowed for. A guest that prefers another sort of site has to pay that difference too. A removed host atom joins the host. A relaxation volume is by how much the defect would swell a free crystal, and directions are on the conventional cell's three axes.", "known_errors": "Against measurements, the main method's activation energies were 7% off on average (0.23 eV, and at worst 32% too low, for Pt in Pt) for self-diffusion in 9 metals, and 6% off on average (0.22 eV, and at worst 17% too high, for Al in Zr) for 14 solutes in Ni, W, Ti and Zr. Differences between guests in one host were off by 0.28 eV, which is 74% of their mean size, and 10 of the 11 over 0.3 eV had the right sign. That misses our mark for the differences. The barrier wasn't checked apart from the other terms. In tests, a final mesh 1.6 times as dense moved 9 barriers by 0.01 eV on average (0.4% of their size, and 0.03 eV at most), and 21 vacancies' formation energies by 0.03 eV on average (1.4% of their size, and 0.13 eV at most). Cells of twice the size moved 14 barriers by 0.09 eV on average (3.0% of their size, and 0.39 eV at most), and 12 vacancies' formation energies by 0.07 eV on average (2.3% of their size, and 0.29 eV at most). VASP in our DFT code's place moved 7 barriers by 0.01 eV on average (0.3% of their size, and 0.02 eV at most), and 4 vacancies' formation energies by 0.01 eV on average (0.3% of their size, and 0.02 eV at most). The search can miss a lower path or form. Of 53 routes that a test searched again, twice as hard and with other potentials, 4 ended with a saddle or a resting form over 0.1 eV lower, and 2 with one that much higher, by up to 23% of the barrier. Binding energies are less sure in proportion. The denser mesh moved 7 of them by 0.03 eV on average (9% of their size, and 0.06 eV at most), and the larger cells moved 10 by 0.04 eV (10%, and 0.14 eV at most).", "host": {"name": "Ag", "structure": "face-centred cubic", "space_group": "Fm-3m (225)", "r²SCAN lattice constants, Å": [4.105, 4.105, 4.105], "r²SCAN bulk modulus, GPa": 104, "supercell": "108 sites, at least 12.31 Å from their images"}, "values": {"migration barrier, eV": {"r²SCAN": 0.65, "PBEsol": 0.75, "RPBE": 0.55, "optB86b-vdW": 0.68}, "vacancy's formation energy, eV": {"r²SCAN": 0.84, "PBEsol": 0.99, "RPBE": 0.64, "optB86b-vdW": 0.95}, "activation energy with equilibrium vacancies, eV": {"r²SCAN": 1.28, "PBEsol": 1.6, "RPBE": 1.03, "optB86b-vdW": 1.45}, "binding energy of the lowest pair, eV": {"r²SCAN": 0.21, "PBEsol": 0.14, "RPBE": 0.16, "optB86b-vdW": 0.18}, "activation energy at a fixed concentration of vacancies, eV": {"r²SCAN": 0.44, "PBEsol": 0.61, "RPBE": 0.39, "optB86b-vdW": 0.5}, "r²SCAN binding energy of a pair 5.03 Å apart, partly with the quicker settings, eV": 0.02, "the path's highest hop that moves the guest": {"in which": "the guest moves 2.66 Å", "its top over the lowest pair, eV": {"r²SCAN": 0.53, "PBEsol": 0.59, "RPBE": 0.48, "optB86b-vdW": 0.52}}, "directions": "That barrier is for travel in all three dimensions.", "agreement": "r²SCAN, PBEsol, RPBE and optB86b-vdW put the migration barrier from 0.55 to 0.75 eV, a spread of 31% of r²SCAN's value."}, "rates": {"about": "Each is log₁₀ of a rate in s⁻¹, as ν exp(−E/kT) with that functional's energy. ν is 1.9 THz, the frequency in a sine-shaped well of the limiting hop's r²SCAN height, length and mass. That leaves out the entropy and the number of equivalent hops, which can add two or more decades, and an error of 0.1 eV is 0.75 decades at 400 °C.", "one pair's passages over the highest saddle": {"100 °C": {"r²SCAN": 3.4, "PBEsol": 2.1, "RPBE": 4.8, "optB86b-vdW": 3.1}, "400 °C": {"r²SCAN": 7.4, "PBEsol": 6.6, "RPBE": 8.1, "optB86b-vdW": 7.2}, "800 °C": {"r²SCAN": 9.2, "PBEsol": 8.7, "RPBE": 9.7, "optB86b-vdW": 9.1}}, "one guest atom's, with equilibrium vacancies": {"100 °C": {"r²SCAN": -5.0, "PBEsol": -9.4, "RPBE": -1.6, "optB86b-vdW": -7.2}, "400 °C": {"r²SCAN": 2.7, "PBEsol": 0.3, "RPBE": 4.6, "optB86b-vdW": 1.5}, "800 °C": {"r²SCAN": 6.3, "PBEsol": 4.7, "RPBE": 7.5, "optB86b-vdW": 5.5}}}, "the lowest form, in r²SCAN": {"form": "The guest is on a site of Ag, 0.12 Å from its centre. Empty site: Ag (2.8 Å from the guest).", "guest's nearest atoms' distances, Å": {"Ag": [2.89, 2.89, 2.89, 2.89, 2.95, 2.96, 3.01, 3.01, 3.01, 3.01, 3.02]}, "guest's Bader charge, e": 0.04, "guest's Bader volume, Å³": 23.5, "guest's moment, μB": 0.0, "relaxation volume, Å³": 1.7, "atoms around the guest (x y z from it, Å)": "Ag 0.06 -2.01 2.08; Ag -2.01 0.06 2.08; Ag -2.01 0.06 -2.08; Ag 0.07 -2.01 -2.08; Ag -2.01 2.17 0.00; Ag 2.17 -2.01 0.00; Ag 0.08 2.17 2.08; Ag 2.17 0.08 -2.08; Ag 2.17 0.08 2.08; Ag 0.08 2.17 -2.08; Ag 2.13 2.13 0.00"}, "the highest saddle, in r²SCAN": {"on a hop in which": "an atom of Ag moves 2.79 Å", "that atom's nearest atoms' distances, Å": {"Ag": [2.68, 2.69, 2.7, 2.7, 3.1, 3.12, 3.14, 3.15]}, "guest's nearest atoms' distances, Å": {"Ag": [2.89, 2.89, 2.91, 2.93, 2.96, 2.97, 2.98, 2.99, 2.99, 3.0, 3.02, 3.71]}, "guest's Bader charge, e": 0.04, "guest's Bader volume, Å³": 22.9, "guest's moment, μB": 0.0, "relaxation volume, Å³": 4.8, "atoms around the guest (x y z from it, Å)": "Ag -2.03 0.04 -2.06; Ag -0.03 -2.05 2.04; Ag 0.03 -2.04 -2.07; Ag -1.99 0.22 2.14; Ag 2.14 -2.05 0.01; Ag -2.01 2.18 -0.02; Ag 2.14 0.03 2.08; Ag 0.07 2.13 -2.10; Ag 2.14 2.09 -0.01; Ag 2.16 0.03 -2.09; Ag 0.10 2.17 2.09"}, "path": {"about": "Energies here are r²SCAN's with the quicker settings, over form A, which is the lowest with the final ones. These hops can be repeated without end, and each round advances the guest by 1.45 Å along [1 0 -1] on average.", "forms": {"A": {"energy, eV": 0.0, "form": "The guest is on a site of Ag, 0.12 Å from its centre. Empty site: Ag (2.8 Å from the guest)."}, "B": {"energy, eV": 0.2, "form": "The guest is on a site of Ag, 0.01 Å from its centre. Empty site: Ag (5.0 Å from the guest)."}}, "hops": [{"from": "A", "to": "B", "in which": "an atom of Ag moves 2.79 Å", "top, eV": 0.63}, {"from": "B", "to": "A", "in which": "an atom of Ag moves 2.79 Å", "top, eV": 0.63}, {"from": "A", "to": "A", "in which": "the guest moves 2.66 Å", "top, eV": 0.59}]}, "run_times": ["r²SCAN relaxation of the perfect supercell, in our DFT code (108 atoms): 87 s on 16 vCPUs (AMD EPYC).", "r²SCAN single points at the full cutoff, on the fine mesh with a search for lower electronic states, and on the coarse mesh, in our DFT code, 7 runs (107 to 108 atoms): 38 to 49 s each on one H100.", "single points in PBEsol, RPBE, optB86b-vdW, in our DFT code, 4 runs (107 to 108 atoms): 11 to 23 s each on one H100.", "relaxations of a reference crystal or molecule in each functional, in our DFT code, 4 runs (1 to 6 atoms): 12 to 57 s each on 8 vCPUs (AMD EPYC, Intel Xeon).", "a search for forms and paths with the learned potential PET-MAD-S 1.6, which only proposes structures (107 atoms): 223 s on 8 vCPUs (AMD EPYC).", "a stretch of the search for the lowest path, which is many r²SCAN relaxations and elastic bands, in our DFT code (107 atoms): 73 s on one H100.", "a search for single sites' forms with the learned potential PET-MAD-S 1.6, which only proposes structures, 2 runs (107 to 108 atoms): 88 to 145 s each on 4 vCPUs (AMD EPYC, Intel Xeon).", "r²SCAN relaxations of one site, in our DFT code, 2 runs (107 to 108 atoms): 76 to 113 s each on 8 vCPUs (AMD EPYC, AMD EPYC 9755)."]}